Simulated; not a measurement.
{"formula": "Nb3Cr3N", "space_group": "Fd-3m", "property": "dilute substitutional solute", "of": {"solute": "Al"}, "method": {"name": "r²SCAN supercell, relaxed in a fixed cell and corrected for its strain", "program": "dft", "known_error": "In pure non-magnetic metals, plain r²SCAN missed 22 measured heats of solution by 0.13 eV on average and up to 0.5, 32 changes of volume by 0.6 Å³ and up to 3.8, with transition metals' the worst, and 18 bindings with a vacancy by 0.07 eV and up to 0.2, and all three heats at saturation were 0.3 to 0.7 eV too high; no compound was checked; no magnet was checked in this functional."}, "notes": ["One atom of Al took the place of one of Cr or Nb or N in a ferrimagnetic supercell of 56 atoms that repeats every 8.1 Å, and the atoms were relaxed in the fixed cell. Each of four unlike sites was calculated.", "An element's sites are numbered in the order in which the structure lists them.", "The remaining notes are on the crystal's structure and ground state.", "r²SCAN can give a metal moments that are too large, or that the real one lacks, and can choose the wrong order.", "r²SCAN puts the magnetic metals Cr, Fe and Co too low in energy beside many of their compounds, so this crystal's energy above the hull may be too high."], "caution": "Some of these results are doubtful; see the notes after them.", "values": {"replaces": "Cr", "site": ["Cr", "32e", 0.2039, 0.2039, 0.2039], "heat_of_solution_from_its_element_eV": -1.1, "chemical_potential_of_the_replaced_atom_for_that_heat_from_its_element_eV": 0.0, "heat_of_solution_at_saturation_eV": -0.05, "change_of_volume_Å3_per_solute_atom": -0.2}, "structure": {"origin_choice": 2, "cell": {"a": 11.461}, "sites": [["Nb", "48f", 0.4326, 0.125, 0.125], ["Cr", "16c", 0, 0, 0], ["Cr", "32e", 0.2039, 0.2039, 0.2039], ["N", "16d", 0.5, 0.5, 0.5]], "relaxed_in": "r²SCAN", "starting_structure": "a calculated one from the Materials Project"}, "ground_state": {"method": "r²SCAN", "program": "dft", "energy_above_hull_meV_per_atom": 107, "magnetic_order": "ferrimagnetic"}, "notes_on_the_results": {"notes": ["Its heat of solution on Cr2 is −1.10 eV, counted from fcc Al (space group Fm-3m), so dissolving it gives off heat. By these energies the host lies above a mixture of other phases, and so can't grow in equilibrium. The conditions that those would set stand in for its growth, with a chemical potential, counted from the element at 0 K, of 0.00 eV for Cr. The heat would be −1.08 eV on Cr1, 0.48 eV on Nb and 3.23 eV on N. At saturation the heat on Cr2 is −0.05 eV, with chemical potentials, counted from the elements at 0 K, of −1.05 eV for Al and 0.00 eV for Cr, in equilibrium with elemental Cr, elemental Nb and solid Nb₂Al from the Materials Project. With little or no cost even then, it may dissolve far beyond the dilute limit, or form a compound that isn't listed. The host lies 107 meV per atom above its competing phases of other formulas, and is taken as level with them for the chemical potentials, which is a convention: setting them by the host and some of those phases could move a heat by many times that much.", "With the Al on Cr2, relaxing moves the nearest atoms: 6 Cr by 0.03 Å outwards on average; 6 Nb by under 0.01 Å. The Al ends 0.05 Å off the site, and as nearest neighbours has 6 Cr at 2.54 to 2.60 Å and 6 Nb at 2.76 to 2.91 Å. By the cell's stress and the host's bulk modulus, each atom of Al would hardly change the crystal's volume, by −0.2 Å³. The Al has next to no moment. It changes the crystal's net moment by −1.81 μB.", "On Cr1 the Al would change the volume by +0.6 Å³, and has 6 Cr at 2.52 Å and 6 Nb at 2.88 Å. On Nb it would change the volume by −3.7 Å³, and has 2 N at 2.22 Å.", "With the Al on N, a check fails. It changes the moments of atoms over 5.7 Å away by up to 0.6 μB, so the supercell has left the crystal's magnetic state. That bears only on a much dearer site's figure.", "No site between the atoms was calculated. Each cell was relaxed again after the Al had been pushed 0.3 Å off its place, so that no symmetry could hold it. That lowered the cell's energy by 0.65 eV for the lone Al on N, and the results above are for that form. A lower form may still have been missed. Zero-point motion and the entropy of vibrations are left out."]}, "run_times": {"this_property": ["Choice of a supercell: 2 s on 16 vCPUs (AMD EPYC).", "r²SCAN single point, 8 runs (spin-polarised): from 3.7 min to 12 min (both of those: 56 atoms, 196 k-points) on 16 vCPUs, summing to 55 min.", "r²SCAN relaxation in a fixed cell, 13 runs (56 atoms, 25 k-points, spin-polarised): from 43 s (4 steps) to 4.8 min (6 steps) on 16 vCPUs, summing to 33 min.", "Together these used 24 vCPU-hours.", "Its runs, timed or not, include those on the perfect crystal, but not any shared ones behind its elements' energies and its competing phases."]}}